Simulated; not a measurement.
{"formula": "C12H14I6N2", "space_group": "P-1", "property": "relaxed structure and formation energy", "method": {"name": "r²SCAN+rVV10", "program": "dft", "known_error": "On molecular and organic crystals with hydrogen in our tests, none with a Hubbard U, it put 14 formation energies 0.1 eV per atom below their measured enthalpies, and made volumes 5% too small, on average. Its competing phases and elements may have used any of our builds. Put on one zero, their energies agreed within 0.13 meV per atom in nine of ten, but about one magnetic run in fifty ended in another state."}, "notes": ["The values with spin–orbit coupling rest on a further run, with no atom moved. All the others leave it out.", "The hull is built from a list of measured and predicted phases of these elements, in the same method. Most of those were relaxed by a learned potential and then loosely by DFT, which in a few left the potential's cell as it was.", "The formation energy leaves out zero-point energy, which matters with so much hydrogen.", "The cohesive energy is relative to free atoms, and not to free molecules.", "An organic compound can lie far above the hull and still keep, since its bonds change only over high barriers.", "The groups are judged by their atoms' distances, and leave out bonds to metals.", "A label such as C1 counts that element's sites, in the structure's order.", "The formation energy is relative to graphite, H₂ molecules, N₂ molecules and solid I₂.", "Our list of phases has no other structure of this formula, so none was compared.", "With spin–orbit coupling a gap in r²SCAN+rVV10 is usually too narrow, so it needn't be nearer the real one than the gap without."], "caution": "Some of these results are doubtful; see the notes after them.", "structure": {"cell": {"a": 7.592, "b": 7.626, "c": 9.363, "alpha": 94.34, "beta": 85.97, "gamma": 107.68}, "sites": [["C", "2i", 0.0199, 0.0408, 0.4297], ["C", "2i", 0.0774, 0.9117, 0.7995], ["C", "2i", 0.1162, 0.9956, 0.6713], ["C", "2i", 0.13, 0.2995, 0.0352], ["C", "2i", 0.1949, 0.1581, 0.3919], ["C", "2i", 0.2281, 0.2356, 0.2609], ["H", "2i", 0.0145, 0.2421, 0.9661], ["H", "2i", 0.1806, 0.9306, 0.878], ["H", "2i", 0.1455, 0.4449, 0.0626], ["H", "2i", 0.2553, 0.0852, 0.6518], ["H", "2i", 0.3092, 0.1924, 0.4619], ["H", "2i", 0.2582, 0.2858, -0.0177], ["H", "2i", 0.3623, 0.326, 0.2274], ["N", "2i", 0.0929, 0.2014, 0.1681], ["I", "2i", 0.2408, 0.5338, 0.709], ["I", "2i", 0.3139, 0.6948, 0.4276], ["I", "2i", 0.3958, 0.838, 0.1395]], "relaxed_in": "r²SCAN+rVV10", "before_relaxation": {"source": "a measured one from the Crystallography Open Database", "space_group": "P-1", "cell": {"a": 7.546, "b": 7.954, "c": 9.303, "alpha": 90.31, "beta": 94.19, "gamma": 102.33}, "sites": [["C", "2i", 0.0257, 0.046, 0.4342], ["C", "2i", 0.0358, 0.8875, 0.8116], ["C", "2i", 0.0864, 0.9764, 0.6903], ["C", "2i", 0.1724, 0.3148, 0.0562], ["C", "2i", 0.188, 0.1586, 0.4278], ["C", "2i", 0.2348, 0.2434, 0.3044], ["H", "2i", 0.0752, 0.2834, 0.9821], ["H", "2i", 0.1149, 0.9034, 0.8944], ["H", "2i", 0.1936, 0.4362, 0.0765], ["H", "2i", 0.1984, 0.0532, 0.6924], ["H", "2i", 0.2691, 0.1784, 0.5094], ["H", "2i", 0.281, 0.2869, 0.0242], ["H", "2i", 0.3474, 0.3187, 0.3031], ["N", "2i", 0.1227, 0.22, 0.1872], ["I", "2i", 0.2466, 0.535, 0.7145], ["I", "2i", 0.3088, 0.6957, 0.4376], ["I", "2i", 0.3863, 0.8523, 0.158]]}}, "values": {"formation_energy_eV_per_atom": -0.084, "energy_above_hull_meV_per_atom": 155, "cohesive_energy_eV_per_atom": 4.31, "band_gap_eV": 1.3, "gap_is_direct": false, "least_direct_gap_eV": 1.38, "density_g_per_cm3": 3.06, "volume_Å3_per_atom": 15.13, "magnetic_order": "none", "formation_energy_with_spin_orbit_eV_per_atom": -0.082, "band_gap_with_spin_orbit_eV": 1.09, "least_direct_gap_with_spin_orbit_eV": 1.16, "covalent_groups_of_non_metals_per_formula_unit": {"C12H14N2": 1, "I3": 2}, "dimensions_of_bonding": 0, "is_polar": false, "nearest_neighbours_Å": {"C–H": 1.08, "C–N": 1.34, "C–C": 1.37, "I–I": 2.94}, "neighbours": {"C1": "3 C (2 at 1.40 and 1 at 1.47 Å)", "C2 and C6": "1 H at 1.08 Å, 1 N at 1.34 to 1.35 Å and 1 C at 1.37 to 1.38 Å (N–C–C 121°)", "C3 and C5": "1 H at 1.08 Å and 2 C at 1.37 to 1.40 Å (C–C–C 120°)", "C4": "3 H at 1.09 Å and 1 N at 1.47 Å", "H1, H2, H3, H4, H5, H6 and H7": "1 C at 1.08 to 1.09 Å", "N": "3 C (1 at 1.34, 1 at 1.35 and 1 at 1.47 Å)", "I1 and I3": "1 I at 2.94 Å", "I2": "2 I at 2.94 Å (177° apart)"}, "lowest_mixture_of_other_formulas": [{"formula": "NH4I3", "space_group": "Pnma", "share_of_atoms": 0.471, "formation_energy_eV_per_atom": -0.387, "structure_is_from": "the Materials Project"}, {"formula": "C", "share_of_atoms": 0.309}, {"formula": "CH4", "space_group": "I-43m", "share_of_atoms": 0.221, "formation_energy_eV_per_atom": -0.258, "structure_is_from": "the Materials Project"}], "energy_above_that_mixture_meV_per_atom": 155}, "measured": ["Measured at an unlisted temperature: a = 7.546 Å, b = 7.954 Å, c = 9.303 Å, α = 90.31°, β = 94.19° and γ = 102.33° (Hu, Acta Crystallographica E, 2009; COD 2221654). The relaxed volume is 5.4% smaller. In the measured cell, the relaxed fractional coordinates put the farthest atom 0.72 Å from its measured place.", "Measured: volume 16.00 Å³/atom (296 K, diffraction)."], "notes_on_the_results": {"notes": ["DFT reaches this structure both by itself and after a learned potential has taken the relaxation's first steps. No distortion of lower symmetry was looked for, except any that an order of spins or orbitals brings, so the crystal may be unstable against one.", "The crystal's relaxation moved far from the starting structure.", "Its volume ends 5% smaller than in the measured structure from which it began. The calculation leaves out thermal and zero-point expansion.", "The strongest bonds, judged by their lengths, form separate C₁₂H₁₄N₂ and I₃ groups, and the shortest contact between those is H–H at 2.71 Å. That joins two of one kind of part, and not parts of different kinds. Between atoms other than H it is C–C at 3.49 Å.", "No moments survive from a start with parallel spins.", "The band gap is indirect, from the zone-boundary point k = (0, 0.5, 0) to the zone-boundary point k = (0, 0.5, −0.5). The least direct gap lies at the zone-boundary point k = (0, 0.5, −0.5). Here k is in the reciprocal axes of the conventional cell.", "In our tests on crystals of molecules, so narrow a gap in r²SCAN+rVV10 was typically 25 to 40% narrower than HSE06's, which may itself be too narrow."]}, "run_times": {"relaxation_and_ground_state": ["The learned potential PET-MAD, first guess at the structure, which DFT may not use (34 atoms): 15 s on 4 vCPUs (Intel Xeon).", "r²SCAN+rVV10 single point, 3 runs (34 atoms): from 5 s (18 k-points) to 15 s (3×3×3 k-mesh, spin-polarised) on 16 vCPUs (AMD EPYC), summing to 30 s.", "r²SCAN+rVV10 relaxation, 5 runs (34 atoms): from 9 s (3×3×3 k-mesh, 2 steps) to 36 s (3×3×3 k-mesh, 14 steps) on 16 vCPUs (AMD EPYC), summing to 98 s.", "r²SCAN+rVV10 single point with band energies, 3 runs (34 atoms, 3×3×3 k-mesh): from 11 s (bands at 30 k-points) to 27 s (bands at 106 k-points) on 16 vCPUs (AMD EPYC), summing to 55 s.", "r²SCAN+rVV10+SOC single point with band energies, 2 runs (34 atoms, 18 k-points): 21 s (with a search for the band edges over many further k-points) and 25 s (bands at 14 k-points) on 16 vCPUs (AMD EPYC).", "Together these used 62 vCPU-minutes."]}}